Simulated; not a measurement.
{"formula": "Ca8Pt2Bi", "space_group": "C2/m", "property": "electric field gradients and quadrupole couplings", "method": {"name": "r²SCAN", "program": "dft", "known_error": "These runs use's own PAW data, which differ from the ground state's."}, "notes": ["Spin–orbit coupling is left out, which can move the gradients at and beside Pt and Bi. In our tests it moved some heavy elements' by next to nothing, and Bi's in Bi₂Se₃ by over half.", "We haven't compared a gradient at Pt with measurement, so the known error doesn't cover it."], "caution": "Some of these results are doubtful; see the notes after them.", "structure": {"cell": {"a": 9.247, "b": 13.501, "c": 5.631, "beta": 103.1}, "sites": [["Ca", "4g", 0, 0.2467, 0], ["Ca", "4i", 0.3827, 0, 0.2063], ["Ca", "8j", 0.1973, 0.1369, 0.5839], ["Pt", "4h", 0, 0.3157, 0.5], ["Bi", "2a", 0, 0, 0]], "relaxed_in": "r²SCAN", "starting_structure": "a calculated one from the Alexandria database"}, "values": {"sites": {"Ca1": {"Vzz_1e21_V_per_m2": -3.36, "asymmetry": 0.81, "isotope": "43Ca", "quadrupole_coupling_size_MHz": 3.32, "highest_NQR_line_MHz": 0.661}, "Ca2": {"Vzz_1e21_V_per_m2": 2.35, "asymmetry": 0.36, "isotope": "43Ca", "quadrupole_coupling_size_MHz": 2.32, "highest_NQR_line_MHz": 0.491}, "Ca3": {"Vzz_1e21_V_per_m2": -2.98, "asymmetry": 0.71, "isotope": "43Ca", "quadrupole_coupling_size_MHz": 2.94, "highest_NQR_line_MHz": 0.597}, "Pt": {"Vzz_1e21_V_per_m2": -7.65, "asymmetry": 0.69}, "Bi": {"Vzz_1e21_V_per_m2": 30.8, "asymmetry": 0.64, "Vzz_axis": "along c", "isotope": "209Bi", "quadrupole_coupling_size_MHz": 314, "highest_NQR_line_MHz": 50.6}}}, "ground_state": {"method": "r²SCAN", "program": "dft", "energy_above_hull_meV_per_atom": 76, "magnetic_order": "none"}, "notes_on_the_results": {"notes": ["The gradients are for atoms at rest. Vzz is the tensor's principal value of largest size. A coupling is the size of eQVzz/h, for the isotope's tabulated quadrupole moment Q (Stone, IAEA, INDC(NDS)-0833, 2021, and for Bi arXiv:2503.19488). A site's number counts its element's sites in the structure's order.", "By Löwdin's projections in the DFT code, Bi's p orbital along the axis of Vzz holds 1.35 electrons, and the two across it 1.43 each on average. These counts move charge from anions to cations, so they compare only between sites with like neighbours, and to about 0.03 electron. In our tests an imbalance of under 0.2 electron followed the gradient poorly.", "The gradient at Pt is what is left of large parts that cancel.", "At Ca1, Ca2, Ca3 and Pt, a coarser mesh of k-points may change the gradient by up to a quarter, or by 0.04 × 10²¹ V/m² where it is small.", "Where the asymmetry is near 1, Vzz's sign and axis say little."]}, "run_times": {"this_property": ["r²SCAN single point with electric field gradients (11 atoms, 588 k-points): 4.3 min on 4 vCPUs (Intel Xeon).", "r²SCAN single point with electric field gradients on a coarser k-mesh as a check (11 atoms, 288 k-points): 91 s on 4 vCPUs (Intel Xeon).", "r²SCAN single point (11 atoms, 288 k-points): 17 s on 16 vCPUs (AMD EPYC).", "Together these used 28 vCPU-minutes."]}}